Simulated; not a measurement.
{"series": "Capture at the levels of Fe_Hf in monoclinic HfO₂", "what_changes": "the charge", "about": "These values are gathered from the members' own records, and the series may have further members that aren't given here. A pair of members is compared in the methods that have both. The methods disagree on it if two put it in opposite orders, each by more than any stated margin, and it's otherwise too close to tell if one is within that margin. Signs are counted likewise. A percentage is null where the mean size is within the margin. Agreement between methods doesn't show that they're right.", "quantities": [{"quantity": "the level above the valence band, in eV", "methods_and_checks": ["DFT, in supercells of 120 to 224 sites, with the screened hybrid HSE06, r²SCAN with 1/ε∞ of exact exchange (DD-r²SCAN), the middle-range hybrid HISS and plain r²SCAN. Each has its own band edges and its own curves, along the line between the two charges' minima. A small v is a vacancy. HSE06's levels passed their lab check, missing 55 measured ones, mostly in Si, Ge and GaN, by 0.13 eV on average (10% of the gap), while HISS's and r²SCAN's failed it. HSE06's differences within a host missed by 0.14 eV, nearly their own mean size, its only three in oxides were about 0.4 eV too shallow, and no gate oxide or silicon nitride was checked."], "members": [{"member": "(+2/+1)", "note": "Its own record has further notes. It's outside the gap in r²SCAN. The search for starts, in HSE06 or r²SCAN, met a state well under its own lowest Fe_Hf(+2), at this charge or another, in which the host had rearranged further or another defect had formed. That state wasn't taken as a start.", "HSE06": 0.3, "DD-r²SCAN": 0.76, "HISS": 0.76, "r²SCAN": -0.26}, {"member": "(+1/0)", "note": "Its own record has further notes. It's outside the gap in r²SCAN.", "HSE06": 0.64, "DD-r²SCAN": 1.14, "HISS": 1.21, "r²SCAN": -0.03}, {"member": "(0/-1)", "note": "Its own record has further notes.", "HSE06": 0.72, "DD-r²SCAN": 0.93, "HISS": 0.86, "r²SCAN": 0.6}, {"member": "(-1/-2)", "HSE06": 3.56, "DD-r²SCAN": 4.12, "HISS": 3.84, "r²SCAN": 3.12}], "agreement": {"margin": 0.03, "all methods": {"on_each_pair's_order": {"agree": 5}}, "DD-r²SCAN against HSE06": {"on_each_member's_sign": {"agree": 4, "disagree": 0}, "on_each_pair's_order": {"agree": 5}, "mean_difference": 0.432, "mean_absolute_difference_as_percent_of_the_mean_size": 33.1, "mean_absolute_difference_in_changes_between_members_as_percent_of_their_mean_size": 11.1}, "HISS against HSE06": {"on_each_member's_sign": {"agree": 4, "disagree": 0}, "on_each_pair's_order": {"agree": 5}, "mean_difference": 0.362, "mean_absolute_difference_as_percent_of_the_mean_size": 27.8, "mean_absolute_difference_in_changes_between_members_as_percent_of_their_mean_size": 14.9}, "r²SCAN against HSE06": {"on_each_pair's_order": {"agree": 6, "disagree": 0}, "mean_difference": -0.448, "mean_absolute_difference_as_percent_of_the_mean_size": 34.3, "mean_absolute_difference_in_changes_between_members_as_percent_of_their_mean_size": 18.0}}}, {"quantity": "the mean of the two charges' relaxation energies, in eV", "methods_and_checks": ["DFT, in supercells of 120 to 224 sites, with the screened hybrid HSE06, r²SCAN with 1/ε∞ of exact exchange (DD-r²SCAN), the middle-range hybrid HISS and plain r²SCAN. Each has its own band edges and its own curves, along the line between the two charges' minima. A small v is a vacancy. These missed their lab check: 20 in HSE06, mostly in GaN, were too large by 0.17 eV on average (53% of their mean), as an offset and not a factor, though changes within a host were good to 28%."], "members": [{"member": "(+2/+1)", "note": "Its own record has further notes. HSE06's, DD-r²SCAN's and r²SCAN's rest on an extended curve.", "HSE06": 1.09, "DD-r²SCAN": 1.23, "HISS": 1.33, "r²SCAN": 0.61}, {"member": "(+1/0)", "note": "Its own record has further notes. HSE06's, DD-r²SCAN's and r²SCAN's rest on an extended curve. In HSE06, DD-r²SCAN and r²SCAN Fe_Hf(0) changes its electronic state on the way to the conduction band, probably as its remaining hole hops to the carrier's atom.", "HSE06": 1.17, "DD-r²SCAN": 1.31, "HISS": 1.43}, {"member": "(0/-1)", "note": "Its own record has further notes. HSE06's, DD-r²SCAN's and r²SCAN's rest on an extended curve.", "HSE06": 1.05, "HISS": 1.09, "r²SCAN": 0.96}, {"member": "(-1/-2)", "HSE06": 0.94, "DD-r²SCAN": 0.99, "HISS": 1.04}]}, {"quantity": "the classical barrier to capturing an electron, in eV, where the level is in the gap and the curves give one under 2.5", "methods_and_checks": ["DFT, in supercells of 120 to 224 sites, with the screened hybrid HSE06, r²SCAN with 1/ε∞ of exact exchange (DD-r²SCAN), the middle-range hybrid HISS and plain r²SCAN. Each has its own band edges and its own curves, along the line between the two charges' minima. A small v is a vacancy. These missed their lab check: half of 16 in HSE06 were 0.12 to 2.3 eV where the measured activation energy is under 0.09, so a high one doesn't show that the real capture is slow."], "members": [{"member": "(+2/+1)", "note": "Its own record has further notes. HSE06's is over 2.5."}, {"member": "(+1/0)", "note": "Its own record has further notes. HSE06's is over 2.5. In HSE06 Fe_Hf(0) changes its electronic state on the way to the conduction band, probably as its remaining hole hops to the carrier's atom."}, {"member": "(0/-1)", "note": "Its own record has further notes."}, {"member": "(-1/-2)", "note": "HSE06's, DD-r²SCAN's and HISS's rest on an extended curve."}]}, {"quantity": "the classical barrier to capturing a hole, in eV, where the level is in the gap and the curves give one under 2.5", "methods_and_checks": ["DFT, in supercells of 120 to 224 sites, with the screened hybrid HSE06, r²SCAN with 1/ε∞ of exact exchange (DD-r²SCAN), the middle-range hybrid HISS and plain r²SCAN. Each has its own band edges and its own curves, along the line between the two charges' minima. A small v is a vacancy. These missed their lab check: half of 16 in HSE06 were 0.12 to 2.3 eV where the measured activation energy is under 0.09, so a high one doesn't show that the real capture is slow."], "members": [{"member": "(+2/+1)", "note": "Its own record has further notes. DD-r²SCAN's rests on an extended curve.", "DD-r²SCAN": 0.04, "HISS": 0.06}, {"member": "(+1/0)", "note": "Its own record has further notes. HSE06's and DD-r²SCAN's rest on an extended curve.", "HSE06": 0.05, "DD-r²SCAN": 0.0, "HISS": 0.01}, {"member": "(0/-1)", "note": "Its own record has further notes. HSE06's, DD-r²SCAN's and r²SCAN's rest on an extended curve.", "HSE06": 0.01, "DD-r²SCAN": 0.0, "HISS": 0.0, "r²SCAN": 0.02}, {"member": "(-1/-2)"}]}]}